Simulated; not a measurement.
{"subject": "Diffusion of one W adatom on Si(100)-(2×1), with one OH and one H on each dimer, and every OH on the same side of the row", "series": ["Adatoms on Si(100)-(2×1), with one OH and one H on each dimer, and every OH on the same side of the row, in which the adatom changes"], "substrate": "The cell has H₂₄O₄Si₅₆ and one adatom, in 10.87 × 10.87 Å at 90°, and is 26.5 Å high. The slab was cut from the bulk crystal, with 7 atomic layers and an H-capped back. The lowest 2 layers and their H are held. The best arrangements from annealing with the learned potential PET-MAD-S were at most 0.01 eV lower in DFT. Its lattice constants are r²SCAN+rVV10's. The clean slab was relaxed in each semilocal method, also from one random shake, which found nothing lower by over 0.02 eV.", "method": {"r²SCAN+rVV10": "Plane-wave PAW in the DFT code, with a cutoff of 570 eV (the middle of a smooth one), 2 × 2 k-points shifted off Γ, Gaussian smearing of 0.01 eV extrapolated to zero, and a dipole correction. Spin is collinear, with a free moment. Each site and saddle is converged to 0.03 eV/Å on DFT's own forces, and each saddle's DFT curvature along its path is negative or nearly zero, unless a doubt says otherwise. Forces had an SCF tolerance of 1e-6 eV an atom, which is looser than the default. Each energy had the default, and the program's search for lower electronic states.", "rev-vdW-DF2": "Converged in the same way in the same cell, with a cutoff of 510 eV. Its points began at r²SCAN+rVV10's, and it had no search of its own for other sites or paths.", "PBEsol": "Converged in the same way in the same cell, with a cutoff of 510 eV. Its points began at r²SCAN+rVV10's, and it had no search of its own for other sites or paths.", "HSE06+D3(BJ)": "Single points on r²SCAN+rVV10's structures, at 510 eV, with the search for lower electronic states. D3 has its published weights, under which its coefficients can jump along a path, so the barriers are HSE06's without it. Only each route's highest saddle was repeated.", "search": "The learned potential PET-MAD-S v1.6.0, corrected to this case's 514 r²SCAN+rVV10 points, proposed the structures. From 25 unlike places it found 41 sites and traced 205 paths between sites. Exchange with the surface's atoms isn't covered. Every energy here is DFT's, but which sites a saddle joins, and the stability of each point in other directions, rest on that corrected potential. Two uncorrected potentials also relaxed starts on and between the surface's caps. DFT tried 4 proposals of theirs, which gave no site under the lowest until then. Routes that stop at a minimum beneath the surface weren't sought.", "left_out": "The energies have no zero-point or thermal part, and no spin–orbit coupling. The cell is neutral, and the surface has no defects but those named."}, "known_errors": ["Against 87 measured barriers on flat faces, mostly of metals, r²SCAN+rVV10's median error is 26% (0.08 eV), more often too high than too low, which misses our mark of 20%. Between cases that share an adatom or a substrate and differ by over 0.1 eV, it has the right order in 169 of 186 pairs, with a mean error of 47% of the mean difference. The measurements have errors too, and those of different laboratories sometimes differ severalfold. Only 9 of them aren't on metals (Ge(001), Si(001), TiO2(110), graphene), and there the median error is 31% (0.09 eV), or 26% in PBEsol.", "Against 26 measured adsorption energies of metal atoms, nearly all on metals, r²SCAN+rVV10's median error is 26% (0.53 eV; always guessing the measured median gives 15%), and it binds too strongly in 21. That misses our mark of 10%.", "A harder search from other starts, begun on another potential, was made for 19 random cases of this sort (4 slower ones, on the less symmetric faces above all, had not ended, and may do worse). It changed 1 of 18 barriers by over 0.03 eV (+0.12 eV), and 3 more had a value in only one of the searches. Rearranged structures are only met by chance, and it met one over 0.1 eV below the usual search's lowest in 4 of those cases. In one its lowest site was 0.1 eV (3%) lower.", "Thicker or wider slabs of this sort weren't tried with an adatom."], "meanings": "An adsorption energy is from the clean slab and the free atom, and is negative where the atom binds. A barrier for hopping is the highest saddle on the lowest route that was found from the adatom's lowest site to a copy of it, less that site's energy. A structure counts as rearranged, and not as a site, if an atom of the slab has left its place, or if the adatom lies over 2 Å below where it would touch the slab from above (by covalent radii). The capping O isn't counted in that height, so a site may lie between the caps or under them. At a site no such O has come off the slab. Hydrogen isn't counted in that height, and at a site the hydrogens may have turned, and one may have left its atom, by up to 4.2 Å.", "doubts": ["Some of these results are doubtful; see the notes after them."], "energies_eV": {"adsorption energy": {"r²SCAN+rVV10": -4.477, "rev-vdW-DF2": -5.026, "PBEsol": -5.883, "HSE06+D3(BJ)": -4.316}, "adsorption energy in the rearranged structure": {"r²SCAN+rVV10": -5.095}}, "not_found": ["r²SCAN+rVV10 has no barrier for hopping in the easiest direction, as its search ended with no route whose site and highest saddle it had both matched to converged ones."], "agreement_between_methods": ["The adsorption energy spans 1.567 eV among these 4 methods, or 32% of their mean size.", "They agree on the sign of each energy that more than one of them gives."], "sites_and_saddles_in_r²SCAN+rVV10": {"lowest site": {"nearest_neighbours_A": "1 H at 1.74, 1 Si at 2.32, 1 Si at 2.37, 1 Si at 2.46, 1 Si at 2.49, 1 Si at 2.52, 1 Si at 2.58, 1 Si at 2.67", "height_over_the_clean_slab's_outermost_atom_A": -1.99, "most_displaced_atom_of_the_slab_but_any_H_that_keeps_its_bond": "H, by 3.58 Å, with its neighbours 1 W at 1.74 Å", "adatom's_Hirshfeld_moment_muB": 0.0, "highest_filled_and_lowest_empty_level_at_the_sampled_k_points_from_the_vacuum_eV": {"r²SCAN+rVV10": [-4.8, -3.86], "HSE06+D3(BJ)": [-4.99, -3.67]}, "atoms_around_the_adatom_A": "W 0.00 0.00 0.00; H -0.86 0.18 1.50; Si -1.02 1.64 -1.29; Si -2.17 -0.87 0.36; Si 2.43 0.34 0.13; Si 0.79 2.35 0.21; Si 1.46 -1.52 -1.37; Si -0.07 -2.58 0.07; Si 0.05 -0.14 -2.66; O -2.88 -1.09 1.82; H 0.62 -3.33 1.15; H 0.26 2.74 2.36; O 0.68 3.22 1.63"}, "rearranged structure": {"energy_over_the_lowest_site_eV": -0.619, "place": "beneath the surface", "nearest_neighbours_A": "1 Si at 2.32, 1 Si at 2.35, 1 Si at 2.36, 1 Si at 2.41, 1 Si at 2.71, 2 Si at 2.72, 1 Si at 2.74, 1 Si at 2.75", "height_over_the_clean_slab's_outermost_atom_A": -3.39, "most_displaced_atom_of_the_slab_but_any_H_that_keeps_its_bond": "Si, by 0.66 Å", "adatom's_Hirshfeld_moment_muB": 0.0, "highest_filled_and_lowest_empty_level_at_the_sampled_k_points_from_the_vacuum_eV": {"r²SCAN+rVV10": [-4.15, -3.6]}, "atoms_around_the_adatom_A": "W 0.00 0.00 0.00; Si -1.19 1.16 1.63; Si 1.35 1.41 -1.31; Si -1.40 -1.35 -1.33; Si 1.27 -1.26 1.62; Si -0.03 0.03 -2.71; Si 0.05 -2.70 0.30; Si 2.70 -0.05 0.29; Si -2.73 0.04 0.23; Si -0.06 2.73 0.29; H 1.40 -1.39 3.10; O -1.51 1.49 3.20"}}, "clean_surface": {"band_edges_on_a_Γ_centred_2x2_mesh_from_the_vacuum_eV": {"r²SCAN+rVV10": [-4.86, -3.55], "HSE06+D3(BJ)": [-5.15, -3.41]}, "the_same_at_the_k_points_of_the_adatom's_runs,_which_can_miss_the_edges": {"r²SCAN+rVV10": [-4.92, -3.38], "HSE06+D3(BJ)": [-5.21, -3.23]}}, "free_atom": {"moment_muB": {"r²SCAN+rVV10": 6.0, "rev-vdW-DF2": 6.0, "PBEsol": 6.0, "HSE06+D3(BJ)": 6.0}, "note": "Each is that method's lowest state, while the real atom has 4 unpaired electrons (by ASE's table)."}, "notes_on_the_results": {"doubts": ["The search in r²SCAN+rVV10 stopped at its limit of paths or time, with rival routes untraced, so a barrier may be too high.", "The search met a structure in which the atom has gone beneath the surface, or displaced or reacted with its atoms, and which is 0.62 eV lower in r²SCAN+rVV10. So any barriers are those of a metastable adatom, and the barrier to that structure, which wasn't calculated, may be lower.", "At the lowest site the atom lies within the top layers, with six or more of their atoms around it, so it is no ordinary adatom.", "At the lowest site one Si–H bond has gone from 1.49 to 3.57 Å, with that H 1.74 Å from the adatom. So the adsorption energy includes a partial or whole reaction with the surface, and a hop may break and remake such bonds.", "For the lowest site, the program warned in HSE06+D3(BJ) that D3's coefficients switch near this geometry, which affects the adsorption energy."]}, "run_times": ["r²SCAN+rVV10 relaxation of a clean slab (84 atoms): 84 s on 16 vCPUs (AMD EPYC).", "search for sites and paths on the learned potential PET-MAD-S v1.6.0 (85 atoms): 5,175 s on 8 vCPUs (Intel Xeon).", "r²SCAN+rVV10 single points that steer the search in the DFT code, 77 runs (85 atoms): 65 to 625 s each on 16 vCPUs (AMD EPYC, AMD EPYC 9755, Intel Xeon, Intel Xeon 6975P-C, Intel Xeon Platinum 8488C).", "search for sites and paths on the learned potential PET-MAD-S v1.6.0, corrected to the DFT points so far, 18 runs (85 atoms): 3,155 to 16,885 s each on 16 vCPUs (AMD EPYC, Intel Xeon).", "r²SCAN+rVV10 points that settle a minimum, and its search for lower states, in the DFT code, 12 runs (85 atoms): 358 to 1,394 s each on 16 vCPUs (AMD EPYC, Intel Xeon).", "r²SCAN+rVV10 points that settle a saddle, and its search for lower states, in the DFT code, 8 runs (85 atoms): 157 to 1,393 s each on 16 vCPUs (AMD EPYC, Intel Xeon, Intel Xeon 6975P-C).", "search for sites between the caps, on the learned potential PET-MAD-S v1.6.0 (85 atoms): 286 s on 16 vCPUs (AMD EPYC).", "search for sites between the caps, on the learned potential PET-OMat-S v1.0.0 (85 atoms): 122 s on 16 vCPUs (Intel Xeon).", "r²SCAN+rVV10 single points that steer the search in the DFT code, 54 runs (85 atoms): 11 to 29 s each on one H100.", "r²SCAN+rVV10 points that settle a saddle, and its search for lower states, in the DFT code, 12 runs (85 atoms): 29 to 288 s each on one H100.", "r²SCAN+rVV10 points that settle a minimum, and its search for lower states, in the DFT code, 13 runs (85 atoms): 37 to 88 s each on one H100.", "r²SCAN+rVV10 single point of a clean slab, with the search for lower states, in the DFT code (84 atoms): 50 s on 16 vCPUs (AMD EPYC).", "r²SCAN+rVV10 states of a free atom in the DFT code (1 atoms): 43 s on 8 vCPUs (AMD EPYC).", "r²SCAN+rVV10 single point of a clean slab, for its band edges, in the DFT code (84 atoms): 11 s on one H200.", "rev-vdW-DF2 relaxation of a clean slab, 2 runs (84 atoms): 27 to 84 s each on 16 vCPUs (AMD EPYC).", "rev-vdW-DF2 points that settle a minimum, and its search for lower states, in the DFT code, 2 runs (85 atoms): 61 to 73 s each on one H100.", "PBEsol relaxation of a clean slab, 2 runs (84 atoms): 25 to 59 s each on 16 vCPUs (AMD EPYC, Intel Xeon).", "PBEsol points that settle a minimum, and its search for lower states, in the DFT code, 2 runs (85 atoms): 34 to 60 s each on one H100.", "rev-vdW-DF2 single point of a clean slab, with the search for lower states, in the DFT code (84 atoms): 55 s on 16 vCPUs (AMD EPYC).", "rev-vdW-DF2 states of a free atom in the DFT code (1 atoms): 27 s on 8 vCPUs (AMD EPYC).", "PBEsol single point of a clean slab, with the search for lower states, in the DFT code (84 atoms): 62 s on 16 vCPUs (AMD EPYC).", "PBEsol states of a free atom in the DFT code (1 atoms): 14 s on 8 vCPUs (AMD EPYC).", "HSE06+D3(BJ) single point of a clean slab, with the search for lower states, in the DFT code (84 atoms): 31 s on one H100.", "HSE06+D3(BJ) states of a free atom in the DFT code (1 atoms): 36 s on 8 vCPUs (AMD EPYC).", "HSE06+D3(BJ) single point of a clean slab, for its band edges, in the DFT code (84 atoms): 13 s on one H100.", "HSE06+D3(BJ) single points, with the search for lower states, in the DFT code (85 atoms): 23 s on one H100."]}